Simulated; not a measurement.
{"formula": "Zr5SnSi2", "space_group": "I4/mcm", "property": "plasma frequency and Fermi velocity", "method": {"name": "r²SCAN", "program": "The DFT code and BoltzTraP2 26.3.1", "known_error": "In our tests on 28 metals, its plasma frequencies missed the measured ones by 13% in the median and were mostly too high, most of all in the magnets Fe and FeSn, at 1.7 and 2.6 times the measured."}, "notes": ["BoltzTraP2 interpolated the bands from 452 irreducible k-points. The sums over the Fermi surface are at 300 K, without spin–orbit coupling. The plasma frequency is Drude's, unscreened. All electrons are taken to have one mean free path λ, which isn't calculated. Correlations that make electrons heavier are left out."], "values": {"plasma_frequency_eV": 2.24, "rms_fermi_velocity_1e5_m_per_s": 2.28, "resistivity_times_mean_free_path_1e-16_ohm_m2": 24.0, "lowest_plasma_frequency_eV": 2.17, "highest_plasma_frequency_eV": 2.36, "resistivity_times_mean_free_path_along_best_axis_1e-16_ohm_m2": 20.4, "resistivity_times_mean_free_path_along_worst_axis_1e-16_ohm_m2": 26.4}, "structure": {"cell": {"a": 7.118, "c": 12.848}, "sites": [["Zr", "4c", 0, 0, 0], ["Zr", "16l", 0.1654, 0.6654, 0.1409], ["Sn", "4a", 0, 0, 0.25], ["Si", "8h", 0.3718, 0.8718, 0]], "relaxed_in": "r²SCAN", "starting_structure": "a calculated one from the Alexandria database"}, "ground_state": {"method": "r²SCAN", "program": "dft", "energy_above_hull_meV_per_atom": 13, "magnetic_order": "none"}, "notes_on_the_results": {"notes": ["The plasma frequency is 2.17 eV in the ab plane and 2.36 along c, with a root mean square of 2.24. On their own k-mesh, these sums have 0.75 states per eV and atom at the Fermi level.", "The resistivity times λ is 26.4 × 10⁻¹⁶ Ω m² in the ab plane and 20.4 along c, with a harmonic mean of 24.0."]}, "run_times": {"this_property": ["r²SCAN single point with band energies, 7 runs (16 atoms, 147 k-points): from 10 s (bands at 30 k-points) to 45 s (bands at 320 k-points) on 16 vCPUs (AMD EPYC), summing to 3.4 min.", "BoltzTraP2, band interpolation and Boltzmann transport, 4 runs (16 atoms, 10 bands): from 5 s (30 irreducible k-points) to 7 s (452 irreducible k-points) on 4 vCPUs (AMD EPYC), summing to 24 s.", "Together these used 56 vCPU-minutes."]}}